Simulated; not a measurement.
{"formula": "CdNi2TeO6", "space_group": "R3", "property": "orbital make-up of the electronic states", "method": {"name": "r²SCAN+U (U = 2.4 eV on Ni), with Löwdin's projections of the states", "program": "our DFT code", "known_error": "In our tests on eleven compounds of Cr to Ni, VASP's U, which acts on other orbitals than our DFT code's, gave the d states 1 to 9 points more of the valence edge, in one made the lowest empty state another band's, and moved the d states' centre up by up to 0.4 eV and the anion's p down by up to 0.6 in the five where those were compared, while another choice of orbitals often changes a share by 10 to 60% of itself."}, "notes": ["Our DFT code projects the states on free atoms' orbitals, made orthogonal by Löwdin's method, and our own script averages over energy, so counts and shares are approximate.", "A shell's centre is the mean energy of the middle 80% of its filled states, over all its element's atoms, and its marks are the means around their 10% and 90% points. Its count includes its share of the bonds, so a formally empty shell has one too.", "What a shell has below the lowest energy that is counted, as in the 2s bands of N, O and F, is left out, so its count can be short.", "In our tests against measurement (in arXiv:1505.05245 and arXiv:2007.11150), r²SCAN put the d states of Zn and Cd 1.6 to 3.2 eV too high.", "Energies are from the valence-band top, and states are counted down to −12 eV, or −17 for Cd 4d and Te 5s. A shell may have gaps between its marks, so its centre is a mean and needn't be a level. Weight in a distant band can pull a mark far out, and the centre too.", "The U lowers the filled states of the shell that it acts on and raises the empty ones, so these figures depend on its size.", "The shares of the highest filled and the lowest empty state are means over any states that are degenerate with them. Those within 0.3 eV can differ, since a flatter band nearby can outweigh that state.", "These states are calculated without spin–orbit coupling, which would split Te 5p.", "The remaining notes are on the crystal's structure and ground state.", "In our tests on oxides of divalent Mn or Ni, the gap in r²SCAN with a U was mostly too narrow, by up to 1.8 eV.", "r²SCAN+U can choose the wrong magnetic order, or give one to a crystal that really has none."], "caution": "Some of these results are doubtful; see the notes after them.", "structure": {"cell": {"a": 5.247, "c": 14.23}, "sites": [["Cd", "3a", 0, 0, 0], ["Ni", "3a", 0, 0, 0.2085], ["Ni", "3a", 0, 0, 0.7198], ["Te", "3a", 0, 0, 0.5203], ["O", "9b", 0.0176, 0.3385, 0.1212], ["O", "9b", 0.0691, 0.7016, 0.2766]], "relaxed_in": "r²SCAN+U (U = 2.4 eV on Ni)", "starting_structure": "a calculated one from the Alexandria database"}, "values": {"filled_shells": {"Cd 4d": {"electrons_per_atom": 9.9, "centre_eV": -6.52, "lower_mark_eV": -7.2, "upper_mark_eV": -4.3}, "Ni 3d": {"electrons_per_atom": 8.2, "centre_eV": -2.56, "lower_mark_eV": -5.1, "upper_mark_eV": -0.7}, "Te 5s": {"electrons_per_atom": 0.7, "centre_eV": -9.91, "lower_mark_eV": -10.2, "upper_mark_eV": -6.7}, "Te 5p": {"electrons_per_atom": 1.3, "centre_eV": -5.68, "lower_mark_eV": -7.2, "upper_mark_eV": -2.9}, "O 2p": {"electrons_per_atom": 5.1, "centre_eV": -2.99, "lower_mark_eV": -6.4, "upper_mark_eV": -0.7}}, "shares_within_0.3_eV_of_the_valence_band_top_percent": {"O 2p": 68, "Ni 3d": 28, "Cd 4d": 2, "the rest": 2}, "shares_within_0.3_eV_of_the_conduction_band_bottom_percent": {"O 2p": 25, "Te 5s": 16, "Ni 3d": 2, "Te 5p": 1, "the rest": 57}, "shares_of_the_highest_filled_state_percent": {"O 2p": 73, "Ni 3d": 23, "Cd 4d": 2, "the rest": 2}, "shares_of_the_lowest_empty_state_percent": {"O 2p": 21, "Te 5s": 16, "Ni 3d": 1, "Te 5p": 1, "the rest": 62}}, "ground_state": {"method": "r²SCAN+U", "program": "our DFT code", "energy_above_hull_meV_per_atom": 8, "magnetic_order": "ferrimagnetic"}, "notes_on_the_results": {"notes": ["The rest of the states lies in shells that aren't named, such as most elements' outer s, or in no orbital, as between the atoms. At the conduction-band bottom it is so large that the named shells are a poor description. Most metals' empty p shells aren't projected on, so their neighbours' counts and shares take in part of that weight.", "The remaining notes are on the crystal's structure and ground state.", "Its opposed Ni moments are equal, as in an antiferromagnet, and it counts as ferrimagnetic only because no symmetry relates their sites."]}, "run_times": {"this_property": ["Our DFT code, r²SCAN+U single point with density of states (10 atoms, 6×6×6 k-mesh, 13×13×13 k-mesh for the density of states, spin-polarised): 75 s on 16 vCPUs (Intel Xeon)."]}}